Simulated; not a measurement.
{"formula": "Cs6AuH5", "space_group": "C2/m", "property": "Bader charges", "method": {"name": "r²SCAN+rVV10, with Bader's analysis of the density", "program": "our DFT code", "known_error": "In our tests on over 100 crystals, our DFT code's and VASP's mean charges of an element differed by 0.01 e in the median, and by about 0.3 e at most, in perchlorates, where our DFT code's match a calculation with all the electrons."}, "notes": ["A Bader charge is not an oxidation state: in a salt it's usually smaller, and in an alloy it also counts how the atoms share the space.", "Our own script averages the atoms' charges, and gives any maximum of the density on a bond between two like atoms of a non-metal or metalloid to those atoms.", "The values leave out spin–orbit coupling.", "The remaining notes are on the crystal's structure and ground state.", "The gap in r²SCAN+rVV10 is typically 20 to 30% too narrow, by our tests."], "structure": {"cell": {"a": 7.932, "b": 13.709, "c": 7.894, "beta": 109.65}, "sites": [["Cs", "4i", 0.267, 0, 0.7304], ["Cs", "8j", 0.2308, 0.3199, 0.7411], ["Au", "2a", 0, 0, 0], ["H", "2d", 0, 0.5, 0.5], ["H", "4g", 0, 0.3316, 0], ["H", "4h", 0, 0.1622, 0.5]], "relaxed_in": "r²SCAN+rVV10", "starting_structure": "a calculated one from the Alexandria database"}, "values": {"mean_charges_e": {"Cs": 0.76, "Au": -0.79, "H": -0.76}, "mean_basin_volumes_Å3": {"Cs": 42.0, "Au": 47.1, "H": 20.9}}, "ground_state": {"method": "r²SCAN+rVV10", "program": "our DFT code", "energy_above_hull_meV_per_atom": 37, "magnetic_order": "none"}, "run_times": {"this_property": ["Our DFT code, r²SCAN+rVV10 single point with Bader charges (12 atoms, 96 k-points): 11 s on 16 vCPUs (Intel Xeon)."]}}